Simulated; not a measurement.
{"formula": "Zn2V2O7", "space_group": "C2/c", "property": "point defect", "of": {"defect": "interstitial V"}, "method": {"name": "HSE06 supercell at one k-point, with the atoms held where r²SCAN left them after a search in PBEsol, and corrected for its size", "program": "VASP 6.6.1, with our DFT code for the band gap and the permittivities, and pydefect 0.10.1 for the correction", "known_error": "This sort of defect wasn't checked systematically, but donors' levels deeper than 0.1 eV were 0.3 eV from measured ones on average, and anion vacancies' 0.5 eV."}, "notes": ["Charges from +5 to −1 were calculated, in a supercell of 88 atoms whose images lie 10.1 Å apart. There, at one mean-value k-point, away from Γ, VASP relaxed 38 defect structures with PBEsol, and then, with r²SCAN, the best at each charge that the defect held. A relaxation stops, often at its first step in the second functional, once it is predicted to gain under 4 meV more in the first or 8 meV in the second, and that gain is counted. One that runs out of steps may have up to 50 meV left. The size correction (after Kumagai and Oba) uses a static permittivity of 8.7 to 10.6 by axis.", "VASP then ran HSE06 on six of the defect's structures and on the perfect cell, with the atoms held. Those are the states that were stable in r²SCAN or might become so, and the hybrid hasn't tested any other charge. The valence-band top is the perfect cell's highest level, moved by r²SCAN's step from its k-point to the true top, and the gap of 4.0 eV is HSE06's by our DFT code.", "Only its likeliest places were calculated, so a lower one may have been missed. Only the nearest neighbours are listed, so longer bonds may be left out.", "In such a compound of V, HSE06's gap may be too wide as well as too narrow, and the levels' depths err with it.", "The remaining notes are on the crystal's structure and ground state.", "In our tests on thirteen oxides of pentavalent V, the gap in r²SCAN was from 13% narrower than the measured one to 30% wider, and more often wider."], "caution": "Some of these results are doubtful; see the notes after them.", "structure": {"cell": {"a": 7.47, "b": 8.262, "c": 10.1, "beta": 111.62}, "sites": [["Zn", "8f", 0.1773, 0.0744, 0.4791], ["V", "8f", 0.2436, 0.255, 0.7936], ["O", "4e", 0, 0.6879, 0.25], ["O", "8f", 0.1108, 0.096, 0.105], ["O", "8f", 0.2156, 0.2703, 0.3618], ["O", "8f", 0.2169, 0.4163, 0.1143]], "relaxed_in": "r²SCAN", "starting_structure": "a calculated one from the Materials Project"}, "values": {"host_band_gap_eV": 4.04, "stable_charges": null, "transition_levels": [{"charges": "+5/+3", "above_valence_band_eV": null, "below_conduction_band_eV": null}, {"charges": "+3/+2", "above_valence_band_eV": null, "below_conduction_band_eV": null}, {"charges": "+2/+1", "above_valence_band_eV": null, "below_conduction_band_eV": null}, {"charges": "+1/0", "above_valence_band_eV": null, "below_conduction_band_eV": null}]}, "ground_state": {"method": "r²SCAN", "program": "our DFT code", "energy_above_hull_meV_per_atom": 0, "magnetic_order": "none"}, "notes_on_the_results": {"notes": ["As the Fermi level rises through the gap, the defect's charge seems to go from +5 to +3, then +2, then +1, then 0. (+5/+3) isn't settled, and came out 1.03 eV above the valence-band top and 3.01 eV below the conduction-band bottom. It takes more than one electron at once (negative U), and there the charge +4 lies 0.59 eV higher. (+3/+2) isn't settled, and came out 2.04 eV above the valence-band top and 2.00 eV below the conduction-band bottom. (+2/+1) isn't settled, and came out 2.55 eV above the valence-band top and 1.49 eV below the conduction-band bottom. (+1/0) isn't settled, and came out 3.24 eV above the valence-band top and 0.79 eV below the conduction-band bottom. No negative state was found to be stable in the gap.", "Counting from the valence-band top, the study from r²SCAN's energies, in the same gap, has (+5/+3) at 1.32 eV; (+3/+2) at 2.22 eV; (+2/+1) at 2.67 eV; (+1/0) at 3.12 eV. Not all of that study's levels are settled.", "At a charge of +3, with two unpaired electrons and 90% of the atoms' spin on one V, it has 5 O at 1.88 to 2.19 Å, and one Zn atom has moved 1.7 Å away from it. At a charge of +2, with one unpaired electron and 92% of the atoms' spin on two V, it has 5 O at 1.91 to 2.07 Å, and one Zn atom has moved 1.3 Å away from it. At a charge of +1, with two unpaired electrons and 90% of the atoms' spin on three V, it has 5 O at 1.94 to 2.11 Å, and one Zn atom has moved 1.3 Å away from it. At a charge of +5, it has 4 O at 1.66 to 1.93 Å, and one Zn atom has moved 1.5 Å away from it. At a charge of 0, with one unpaired electron and 47% of the atoms' spin on one V, it has 5 O at 1.98 to 2.13 Å.", "At a charge of +1, HSE06 leaves a force of 3.1 eV/Å, net of any in the perfect cell, on an atom, so that state might gain up to some tenths of an eV by relaxing.", "Where V has a partly filled d or f shell, its levels are less sure, since its structures and spins are r²SCAN's, and a hybrid too can misplace such a shell. At a charge of 0 the host's own atoms have taken moments in the hybrid, which the runs without spin lack. That can make it far too stable, so these levels and energies can't be trusted. At a charge of +5 the correction for the cell's size is 4.0 eV. It takes the charge as a point, and hasn't been tested here at so high a charge, so what rests on that state is less sure than usual."]}, "run_times": {"this_property": ["Our DFT code, r²SCAN single point (22 atoms, 30 k-points): 11 s on 4 vCPUs (AMD EPYC).", "Our DFT code, HSE06 single point with band energies (22 atoms, 30 k-points, bands at 2 k-points): 1.9 min on 16 vCPUs (AMD EPYC).", "Our DFT code, r²SCAN single point with band energies (22 atoms, 75 k-points, bands at 4 k-points): 13 s on 4 vCPUs (AMD EPYC).", "Our DFT code, r²SCAN DFPT Γ-point phonons, permittivity and Born charges with their ground state (22 atoms, 48 k-points, further k-points of its own for the field's response): 45 s on 16 vCPUs (AMD EPYC).", "pydefect, finite-size charge corrections, 46 runs: 2 to 4 s each on 4 vCPUs, summing to 2.0 min.", "Its runs, timed or not, include those on the perfect crystal, and the semilocal search for the defect's structures."]}}